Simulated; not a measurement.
{"formula": "RbCrP2Se2S5", "space_group": "C2", "property": "refractive index and optical absorption", "method": {"name": "r²SCAN+rVV10 by independent particles, moved to HSE06's gap, without excitons, local fields, phonons or spin–orbit coupling", "program": "dft", "known_error": "We have no test on magnets, and in our tests on 54 other crystals with direct gaps over 1.2 eV, it missed the refractive index measured below the gap by 3% on average."}, "notes": ["In a magnet one shift for all transitions is crude, and those within an ion's own shell, which colour many such crystals, are missing.", "HSE06 can open a false gap in a magnetic chalcogenide, pnictide or intermetallic compound of V, Cr, Fe, Co or Ni that is really a metal, or make a real gap far too wide: in one of our tests three times the measured one.", "The onsets share the error of HSE06's gap. In our tests on 44 magnetic insulators of 3d metals, HSE06 missed the measured gap, mostly an edge of absorption, by 0.7 eV on average, and was usually too wide.", "The remaining notes are on the crystal's structure and ground state.", "Without a U, the gap in r²SCAN+rVV10 of a compound with moments on an open d shell can be several times too narrow.", "r²SCAN+rVV10 can choose the wrong magnetic order, or give one to a crystal that really has none."], "values": {"refractive_index_at_long_wavelengths": 2.36, "electronic_permittivity": 5.57, "refractive_index_at_589_nm": 2.52, "refractive_index_at_589_nm_by_polarisation": {"nearly perpendicular to the ab plane": 2.38, "along b": 2.56, "at 5° from a": 2.61}, "birefringence_at_long_wavelengths": 0.174, "birefringence_at_589_nm": 0.236, "abbe_number": 9.7, "onset_of_direct_absorption_at_1_per_μm_eV": 2.87, "onset_above_band_gap_eV": 0.06, "onset_of_direct_absorption_at_10_per_μm_eV": 3.15, "direct_absorption_at_589_nm_per_μm": 0, "efficiency_of_an_ideal_solar_cell_0.5_μm_thick_by_direct_absorption_percent": 6.2}, "structure": {"cell": {"a": 8.691, "b": 9.669, "c": 6.504, "beta": 99.92}, "sites": [["Rb", "2a", 0, 0, 0], ["Cr", "2b", 0, 0.5601, 0.5], ["P", "4c", 0.2006, 0.2166, 0.5776], ["Se", "4c", 0.1877, 0.7379, 0.6963], ["S", "2b", 0, 0.0855, 0.5], ["S", "4c", 0.1475, 0.3876, 0.7283], ["S", "4c", 0.1551, 0.5904, 0.2288]], "relaxed_in": "r²SCAN+rVV10", "starting_structure": "a calculated one from the Open Quantum Materials Database"}, "ground_state": {"method": "r²SCAN+rVV10", "program": "dft", "energy_above_hull_meV_per_atom": 0, "magnetic_order": "antiferromagnetic"}, "notes_on_the_results": {"notes": ["Every transition is moved up by 0.80 eV, which makes the least direct gap 2.81 eV, as in HSE06. That is also its band gap.", "The transition across r²SCAN+rVV10's least direct gap is weak: its Kane energy 2|p|²/m is 0.11 eV, as a mean over polarisations. The first transition at that point whose mean Kane energy is 1 eV or more lies 1.00 eV higher.", "Some polarisation reaches 1 per μm at 2.83 eV, and at 3.01 eV all of them do, a spread of 0.18 eV. The first polarisation lies along b and the last at 18° from c, 90° apart.", "Up to 10 eV, the mean ε₂, smoothed by 0.1 eV, has peaks of 5.2 at 4.1 eV and 5.8 at 5.4 eV.", "Sunlight (AM1.5G) offers 3.0 mA/cm² above the band gap of 2.81 eV, of which a film 500 nm thick on a mirror, with no reflection at its front, absorbs 2.7. With only the radiative loss of a perfect absorber with that gap, a film's efficiency would be 6.2%."]}, "run_times": {"this_property": ["HSE06 single point with band energies (22 atoms, 20 k-points, bands at 7 k-points, spin-polarised): 54 s on 32 vCPUs (Intel Xeon).", "r²SCAN+rVV10 single point with independent-particle optics (22 atoms, 80 k-points, 40-point k-mesh for the optics, 204 bands, k·p interpolation between the k-points, spin-polarised): 3.2 min on 16 vCPUs (Intel Xeon).", "r²SCAN+rVV10 single point with independent-particle optics (22 atoms, 80 k-points, 1 k-point for the optics, 48 empty bands, spin-polarised): 1.9 min on 16 vCPUs (Intel Xeon).", "Together these used 1.8 vCPU-hours."]}}